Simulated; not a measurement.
{"formula": "Ag2GeTe2S", "space_group": "Cmc2_1", "property": "point defect", "of": {"defect": "F on Te's site"}, "method": {"name": "r²SCAN+rVV10 supercell at one k-point, searched from several starting structures in PBEsol, corrected for its size, and set against HSE06's band edges", "program": "VASP 6.6.1, with our DFT code for the band edges and the permittivity, and pydefect 0.10.1 for the correction"}, "notes": ["Charges from +1 to −1 were calculated, in a supercell of 48 atoms whose images lie 10.0 Å apart. There, at one mean-value k-point, away from Γ, VASP relaxed eleven defect structures with PBEsol, and then, with r²SCAN+rVV10, the best at each charge that the defect held. A relaxation stops, often at its first step in the second functional, once it is predicted to gain under 4 meV more in the first or 8 meV in the second, and that gain is counted. One that runs out of steps may have up to 50 meV left. The size correction (after Kumagai and Oba) uses a static permittivity of 12.4 to 16.2 by axis, from our DFT code's perturbation theory with r²SCAN. That functional gives this crystal a direct gap of only 0.48 eV, so the permittivity is a rough one, from a coarse k-mesh that avoids the points of high symmetry.", "Only the nearest neighbours are listed, so longer bonds may be left out.", "The remaining notes are on the crystal's structure and ground state.", "r²SCAN+rVV10 puts Cu's and Ag's filled d levels too high, so such a compound's gap is typically 0.6 to 1.1 eV too narrow, and can close."], "caution": "Some of these results are doubtful; see the notes after them.", "structure": {"cell": {"a": 13.102, "b": 7.352, "c": 6.824}, "sites": [["Ag", "8b", 0.1386, 0.1679, 0], ["Ge", "4a", 0, 0.355, 0.4977], ["Te", "8b", 0.1633, 0.1932, 0.3988], ["S", "4a", 0, 0.3616, 0.8517]], "relaxed_in": "r²SCAN+rVV10", "starting_structure": "a calculated one from the Alexandria database"}, "values": {"host_band_gap_eV": 0.68, "stable_charges": [1, -1], "transition_levels": [{"charges": "+1/-1", "above_valence_band_eV": 0.29, "below_conduction_band_eV": 0.39}], "formation_energy_with_fermi_level_at_valence_band_top_eV": {"+1": 0.71, "0": 1.19, "-1": 1.28}, "formation_energy_with_fermi_level_in_mid_gap_eV": 0.94, "growth_for_these_energies": {"favours_the_defect": "most", "chemical_potentials_from_elements_at_0_K_eV": {"F": -3.28, "Te": 0.0}, "in_equilibrium_with": ["the phases into which the crystal would decompose, in its place", "elemental Te", "solid GeTe from Alexandria", "solid Ge₃F₈ from the Materials Project"]}, "capture_of_a_carrier": {"charge_before": 0, "captures": "hole", "zero_phonon_line_eV": 0.49, "relaxation_energy_eV": 0.33, "mean_phonon_energy_meV": 13, "huang_rhys_factor": 25.4, "classical_barrier_to_nonradiative_capture_eV": 0.02, "emission_peak_if_radiative_eV": null, "emission_width_at_300_K_eV": null}}, "ground_state": {"method": "r²SCAN+rVV10", "program": "our DFT code", "energy_above_hull_meV_per_atom": 59, "magnetic_order": "none"}, "notes_on_the_results": {"notes": ["Aligned by the mean electrostatic potential, HSE06's valence-band top lies 0.29 eV below r²SCAN+rVV10's, and its conduction-band bottom 0.16 eV above r²SCAN+rVV10's, whose gap is 0.23 eV with the supercell's settings. These values leave out spin–orbit coupling, which narrows the ground state's gap by 0.03 eV. Unless it is said below, a deep level stays put while those edges move, so its depth changes by that edge's shift.", "The level (+1/−1) takes more than one electron at once (negative U), and there the charge 0 lies 0.20 eV higher.", "At a charge of +1, it has 1 Ge at 1.78 Å, where Te had 1 Ge at 2.54 Å and 3 Ag at 2.75 to 2.87 Å (of which 3 Ag are now 3.56 to 3.97 Å away), and lies 0.9 Å off the site. At a charge of −1, it has 1 Ge at 1.91 Å and 2 Ag at 2.47 to 2.57 Å, where Te had 1 Ge at 2.54 Å and 3 Ag at 2.75 to 2.87 Å (of which 1 Ag is now 4.62 Å away), and lies 1.0 Å off the site, and one Ge atom has moved 0.8 Å towards the defect's site.", "These energies put the crystal 59 meV per atom above its competing phases of other formulas, so it is taken as level with them, which narrows the chemical potentials' range or fixes them.", "At a charge of 0 the defect can capture a hole from the valence-band top, which frees 0.49 eV. The atoms then move, by 11.9 amu^½ Å in mass-weighted distance, and give 0.33 eV to phonons, so the emission peaks at 0.16 eV. By the forces that set off that motion, the phonons' mean energy is 13 meV, and so the Huang–Rhys factor is 25. That makes the band 0.15 eV wide at half its height in the cold, and 0.31 eV at 300 K. The two states' parabolas cross 0.02 eV up, which is the classical barrier to capture without light. Any error in HSE06's gap passes into these energies. This capture is at the level (+1/0), 0.49 eV above the valence-band top and 0.19 eV below the conduction-band bottom. That isn't among the levels above, since the state at a charge of 0 misses being stable by 0.20 eV where it comes nearest. In that state, with one unpaired electron and 60% of the atoms' spin on one Ge, one S and two Te, it has 1 Ge at 1.77 Å, where Te had 1 Ge at 2.54 Å and 3 Ag at 2.75 to 2.87 Å (of which 3 Ag are now 3.92 to 4.30 Å away), and lies 1.1 Å off the site, and 2 Ag atoms have moved 0.8 Å away from the defect's site. Stiff modes rule the phonons' mean energy, so the Huang–Rhys factor is a lower bound. By these energies so much of what the capture frees goes to phonons that it would hardly give light, so its peak and width are only for information. In our tests in GaN, this method's emission peaks were 0.15 to 0.9 eV too low.", "F₂ is taken as no richer than at 1000 K and 1 bar, and all else is at 0 K. No growth is in equilibrium with so unstable a crystal. Its own atoms' chemical potentials are on average 0.06 eV higher than those that are used, and one element's may be many times that, which would shift the formation energies, but not the levels."], "on_the_method": {"known_error": "Twenty donors' levels were 0.15 eV from measured ones on average, but the seven deeper than 0.1 eV were 0.4 off and the worst 1.4; formation energies were 0.5 eV off for Schottky and Frenkel pairs, nearly all in halides, and a like calculation of neutral oxygen vacancies was 0.8 eV off."}}, "run_times": {"this_property": ["Our DFT code, r²SCAN single point, 2 runs (12 atoms): 17 s (36 k-points) and 28 s (120 k-points) on 4 vCPUs (AMD EPYC).", "Our DFT code, r²SCAN single point with band energies, 2 runs (12 atoms, 72 k-points): 29 s (bands at 22 k-points) and 3.0 min (bands at 86 k-points) on 4 vCPUs (AMD EPYC).", "Our DFT code, HSE06 single point with band energies, 2 runs (12 atoms, 48 k-points): 3.8 min (bands at 4 k-points) and 3.8 min (bands at 5 k-points) on 16 vCPUs (AMD EPYC).", "Our DFT code, HSE06 single point (12 atoms, 48 k-points): 2.4 min on 16 vCPUs (AMD EPYC).", "Our DFT code, r²SCAN single point with band energies (12 atoms, 64 k-points, bands at 4 k-points): 19 s on 4 vCPUs (AMD EPYC).", "Our DFT code, r²SCAN DFPT permittivity and Born charges with their ground state (12 atoms, 36 k-points): 4.6 min on 16 vCPUs (AMD EPYC).", "Our DFT code, r²SCAN DFPT Γ-point phonons with their ground state (12 atoms, 36 k-points): 36 min on 16 vCPUs (AMD EPYC).", "pydefect, finite-size charge corrections, 12 runs: 1 to 2 s each on 4 vCPUs (Intel Xeon), summing to 23 s.", "Its runs, timed or not, include those on the perfect crystal, and any on an element, but not those behind its hull of competing phases."]}}